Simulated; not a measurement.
{"formula": "MgCdSe2", "space_group": "P-4m2", "property": "spin–orbit splittings at the band edges", "method": {"name": "r²SCAN with spin–orbit coupling", "program": "dft", "known_error": "In our tests on 11 semiconductors with no atom heavier than tellurium, r²SCAN's split-off energies were typically 5% under the measured ones (in Carrier and Wei, arXiv:cond-mat/0403409), while its gaps are usually too narrow, and its spin splittings have had only one test against measurement (Sakano et al., arXiv:1205.3005)."}, "notes": ["The bands, and so the gap, were made self-consistent with spin–orbit coupling, with no atom moved.", "The remaining notes are on the crystal's structure and ground state.", "The gap in r²SCAN+rVV10 is typically 20 to 30% too narrow, by our tests."], "values": {"r²SCAN_gap_without_the_coupling_eV": 2.09, "r²SCAN_gap_with_the_coupling_eV": 1.97, "valence_top_at": "Γ", "conduction_bottom_at": "Γ", "valence_split_off_energy_eV": 0.36, "valence_spin_splitting_meV": 0, "valence_spin_splitting_coefficient_α_eV_Å": "under 0.05", "conduction_spin_splitting_meV": 0, "conduction_spin_splitting_coefficient_α_eV_Å": "under 0.05"}, "structure": {"cell": {"a": 4.259, "c": 5.991}, "sites": [["Mg", "1a", 0, 0, 0], ["Cd", "1c", 0.5, 0.5, 0.5], ["Se", "2g", 0, 0.5, 0.2388]], "relaxed_in": "r²SCAN+rVV10", "starting_structure": "a calculated one, made by putting other elements into a structure from the Materials Project or the Crystallography Open Database and relaxing it with the learned potential PET-OMat"}, "ground_state": {"method": "r²SCAN+rVV10", "program": "dft", "energy_above_hull_meV_per_atom": 14, "magnetic_order": "none"}, "notes_on_the_results": {"notes": ["Without the coupling, the valence edge at Γ has three levels within 109 meV. With it, the second pair of levels there lies 60 meV lower than the first, and the third 403 meV lower. That fits one threefold level which the crystal field has split, with a split-off energy of 361 meV, though the levels' orbitals weren't examined.", "Without the coupling, the conduction edge isn't a threefold level that lies clear of the other bands, so it gets no split-off energy.", "Spins at the valence edge: the band's two branches lie within 1 meV of each other. Near Γ they have no splitting that is linear in k, or one with a coefficient under 0.05 eV Å.", "Spins at the conduction edge: the band's two branches lie within 1 meV of each other. Near Γ they have no splitting that is linear in k, or one with a coefficient under 0.05 eV Å."]}, "run_times": {"this_property": ["r²SCAN single point, 2 runs (4 atoms): 3 s (96 k-points) and 7 s (360 k-points) on 4 vCPUs (Intel Xeon).", "r²SCAN single point with band energies, 2 runs (4 atoms, 96 k-points): 4 s (bands at 3 k-points) and 7 s (bands at 78 k-points) on 4 vCPUs (Intel Xeon).", "r²SCAN+SOC single point with band energies (4 atoms, 96 k-points, with a search for the band edges): 15 s on 16 vCPUs (AMD EPYC).", "Together these used 5.4 vCPU-minutes."]}}